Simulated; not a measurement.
{"formula": "Cs(NH3)NH2", "space_group": "Pnma", "property": "point defect", "of": {"defect": "C on N's site", "site": ["N", "4c", 0.4945, 0.25, 0.7398]}, "method": {"name": "HSE06 supercell at one k-point, with the atoms held where r²SCAN left them after a search in PBEsol, and corrected for its size", "program": "VASP 6.6.1, with our DFT code for the band gap and the permittivities, and pydefect 0.10.1 for the correction"}, "notes": ["The remaining notes are on the crystal's structure and ground state.", "The gap in r²SCAN is typically 20 to 30% too narrow, by our tests."], "caution": "Some of these results are doubtful; see the notes after them.", "structure": {"cell": {"a": 7.167, "b": 5.336, "c": 9.915}, "sites": [["Cs", "4c", 0.2205, 0.25, 0.071], ["N", "4c", 0.1426, 0.25, 0.376], ["N", "4c", 0.4945, 0.25, 0.7398], ["H", "4c", 0.1252, 0.25, 0.4784], ["H", "4c", 0.1362, 0.25, 0.756], ["H", "4c", 0.2849, 0.25, 0.3667], ["H", "8d", 0.0488, 0.5933, 0.2928]], "relaxed_in": "r²SCAN", "starting_structure": "a calculated one from the Materials Project"}, "values": {"stable_charges": null, "transition_levels": null}, "ground_state": {"method": "r²SCAN", "program": "our DFT code", "energy_above_hull_meV_per_atom": 0, "magnetic_order": "none"}, "notes_on_the_results": {"notes": ["Charges from +1 to −1 were calculated, in a supercell of 128 atoms whose images lie 12.2 Å apart. There, at one mean-value k-point, away from Γ, VASP relaxed eight defect structures with PBEsol, and then, with r²SCAN, the best at each charge that the defect held. A relaxation stops, often at its first step in the second functional, once it is predicted to gain under 4 meV more in the first or 8 meV in the second, and that gain is counted. One that runs out of steps may have up to 50 meV left. The size correction (after Kumagai and Oba) uses a static permittivity of 5.5 to 9.7 by axis. Of two sites it is on the one that is lowest at a charge of −1, by 1.03 eV in PBEsol. Its other charges were started only there, and on another site its levels may differ.", "VASP then ran HSE06 on three of the defect's structures and on the perfect cell, with the atoms held. Those are the states that were stable in r²SCAN or might become so, and the hybrid hasn't tested any other charge. The valence-band top is the perfect cell's highest level, moved by r²SCAN's step from its k-point to the true top, and the gap of 3.9 eV is HSE06's by our DFT code.", "Its levels in HSE06 aren't settled, since not every run finished soundly.", "Counting from the valence-band top, the study from r²SCAN's energies, in the same gap, has (0/−1) at 1.91 eV.", "These further numbers aren't settled. By HSE06's own states, at 0 and −1, (0/−1) lies 1.83 eV above the valence-band top.", "The remaining notes are on the crystal's structure and ground state.", "Learned potentials relaxed some other structures of this formula and put them higher, and DFT didn't calculate them, so one may still be lower."], "on_the_method": {"known_error": "Only two deep acceptors' levels were checked, which were 0.06 and 0.13 eV deeper than measured."}}, "run_times": {"this_property": ["Our DFT code, r²SCAN single point (32 atoms, 36 k-points): 10 s on 4 vCPUs (Intel Xeon).", "Our DFT code, HSE06 single point with band energies (32 atoms, 18 k-points, bands at 2 k-points): 38 s on 16 vCPUs (AMD EPYC).", "Our DFT code, r²SCAN single point with band energies (32 atoms, 64 k-points, bands at 4 k-points): 4 s on 16 vCPUs (AMD EPYC).", "Our DFT code, r²SCAN DFPT Γ-point phonons, permittivity and Born charges with their ground state (32 atoms, 36 k-points, further k-points of its own for the field's response): 45 s on 16 vCPUs (AMD EPYC).", "pydefect, finite-size charge corrections, 8 runs: 2 to 3 s each on 4 vCPUs, summing to 18 s.", "Its runs, timed or not, include those on the perfect crystal, and the semilocal search for the defect's structures."]}}